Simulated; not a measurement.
{"formula": "Ca4(CN2)N2", "space_group": "Pnma", "property": "point defect", "of": {"defect": "Na on Ca's site", "site": ["Ca", "4c", 0.3764, 0.25, 0.8845]}, "method": {"name": "r²SCAN supercell at one k-point, searched from several starting structures in PBEsol, relaxed in VASP, given its energies by single points in our DFT code, corrected for its size, and set against HSE06's band edges", "program": "VASP 6.6.1 for the supercells' structures, with our DFT code for their energies, our DFT code for the band edges and the permittivity, our DFT code for the search for higher spins, and pydefect 0.10.1 for the correction", "known_error": "Twenty-four acceptors' levels were 0.26 eV from measured ones on average, and mostly too deep, and localised holes were up to 0.8 eV too deep; formation energies were 0.5 eV off for Schottky and Frenkel pairs, nearly all in halides, and a like calculation of neutral oxygen vacancies was 0.8 eV off. All those tests but the oxygen vacancies' had VASP's energies for the supercells, and not our DFT code's. For those energies the cells weren't relaxed again in our DFT code, which would usually change the energies only slightly. A capture's relaxation and emission peak are more sensitive to that."}, "notes": ["The remaining notes are on the crystal's structure and ground state.", "The gap in r²SCAN is typically 20 to 30% too narrow, by our tests."], "caution": "Some of these results are doubtful; see the notes after them.", "structure": {"cell": {"a": 11.414, "b": 3.555, "c": 13.841}, "sites": [["Ca", "4c", 0.1133, 0.25, 0.1718], ["Ca", "4c", 0.1403, 0.25, 0.7605], ["Ca", "4c", 0.3764, 0.25, 0.8845], ["Ca", "4c", 0.3797, 0.25, 0.46], ["C", "4c", 0.3603, 0.25, 0.0873], ["N", "4c", 0.2332, 0.25, 0.3154], ["N", "4c", 0.2672, 0.25, 0.0423], ["N", "4c", 0.4543, 0.25, 0.1318], ["N", "4c", 0.5003, 0.25, 0.6167]], "relaxed_in": "r²SCAN", "starting_structure": "a calculated one from the Materials Project"}, "values": {"host_band_gap_eV": 2.79, "stable_charges": null, "transition_levels": [{"charges": "+2/0", "above_valence_band_eV": null, "below_conduction_band_eV": null}, {"charges": "0/-1", "above_valence_band_eV": null, "below_conduction_band_eV": null}], "formation_energy_with_fermi_level_at_valence_band_top_eV": {"+2": null, "+1": null, "0": 1.5, "-1": 2.31}, "formation_energy_with_fermi_level_in_mid_gap_eV": 0.92, "growth_for_these_energies": {"favours_the_defect": "most", "chemical_potentials_from_elements_at_0_K_eV": {"Na": 0.0, "Ca": -0.98}, "in_equilibrium_with": ["N₂ gas at 1000 K and 1 bar", "elemental Na", "solid CaCN₂ from the Materials Project"]}, "unpaired_electrons": {"+2": null, "0": 1, "-1": 0}, "capture_of_a_carrier": {"charge_before": 0, "captures": "electron", "zero_phonon_line_eV": 1.97, "relaxation_energy_eV": 0.49, "mean_phonon_energy_meV": 54, "huang_rhys_factor": 9.0, "classical_barrier_to_nonradiative_capture_eV": 1.13, "emission_peak_if_radiative_eV": 1.48, "emission_width_at_300_K_eV": 0.43}}, "ground_state": {"method": "r²SCAN", "program": "our DFT code", "energy_above_hull_meV_per_atom": 0, "magnetic_order": "none"}, "notes_on_the_results": {"notes": ["Charges from +3 to −1 were calculated, in a supercell of 108 atoms whose images lie 10.7 Å apart. There, at one mean-value k-point, away from Γ, VASP relaxed 19 defect structures with PBEsol, and then, with r²SCAN, the best at each charge that the defect held. A relaxation stops, often at its first step in the second functional, once it is predicted to gain under 4 meV more in the first or 8 meV in the second, and that gain is counted. One that runs out of steps may have up to 50 meV left. The size correction (after Kumagai and Oba) uses a static permittivity of 14.1 to 16.0 by axis. Of three sites it is on the one that is lowest at a charge of −1, by 0.12 and 0.24 eV in PBEsol. Its other charges were started only there, and on another site its levels may differ. Of the four sites that Ca has, only three were calculated.", "Aligned by the mean electrostatic potential, HSE06's valence-band top lies 0.48 eV below r²SCAN's, and its conduction-band bottom 0.16 eV above r²SCAN's, whose gap is 2.14 eV with the supercell's settings. Unless it is said below, a deep level stays put while those edges move, so its depth changes by that edge's shift.", "The formation energies and levels are from single points in our DFT code with r²SCAN, at the same k-point, on the structures that VASP relaxed: the perfect cell's and the defect's at charges of +3, +2, +1, 0 and −1, and also as the trapped hole distorts it. The elements' energies are our DFT code's too, as the chemical potentials are. The structures, the spins, the orbitals that decide which states count and the relaxation that follows a capture are VASP's. So are r²SCAN's own gap and band edges above, and the energy by which the perfect crystal traps a carrier, which therefore compares only roughly with the energies here.", "At the level (0/−1) the hole is localised on and around one N (one with 5 Ca and 1 Na neighbours). Its energy is taken from the orbital that it empties, in the distorted cell with that orbital filled, since r²SCAN would spread it out, and moves with the valence-band top from r²SCAN to HSE06.", "At a charge of −1, it has 5 N at 2.52 to 2.73 Å and 1 C at 2.80 Å, where Ca had 5 N at 2.38 to 2.64 Å and 1 C at 2.81 Å. At a charge of +2, with one unpaired electron and 79% of the atoms' spin on two N, it has 4 N at 2.27 to 2.60 Å and 1 C at 2.44 Å, where Ca had 5 N at 2.38 to 2.64 Å and 1 C at 2.81 Å (of which 1 N is now 2.79 Å away), and lies 0.7 Å off the site, and one N atom has moved 2.3 Å off its site, and two N have formed a bond of 1.30 Å. At a charge of +3, with two unpaired electrons and 85% of the atoms' spin on two N, it has 6 N at 2.31 to 2.80 Å and 1 C at 2.43 Å, where Ca had 5 N at 2.38 to 2.64 Å and 1 C at 2.81 Å, and lies 0.8 Å off the site, and one N atom has moved 2.2 Å off its site, and two N have formed a bond of 1.28 Å. At a charge of 0 the defect has the localised hole. 34% of its orbital is on one N, with 42% in all on two more N nearby. The first N's 5 bonds to Ca, of 2.33 to 2.55 Å, lengthen by between 0.03 and 0.07 Å, and its bond to Na, of 2.52 Å, lengthens by 0.02 Å.", "Where a closed shell's last filled and first empty orbitals lay close in energy and were at least partly localised, our DFT code relaxed it in r²SCAN both without spin and as a triplet. For the charge of +3, where they lay 0.14 eV apart, the triplet was then relaxed in VASP too, and there it lies 0.54 eV lower than the closed shell, and so takes its place. No state with opposed spins and no net moment was sought.", "At a charge of 0 the defect can capture an electron from the conduction-band bottom, which frees 1.97 eV. The atoms then move, by 1.4 amu^½ Å in mass-weighted distance, and give 0.49 eV to phonons, so the emission peaks at 1.48 eV. Of that relaxation, 0.22 eV is the correction for the cell's size, mostly for the ions' polarisation beyond it. The motion and its forces are only those within the cell. By the forces that set off that motion, the phonons' mean energy is 54 meV, and so the Huang–Rhys factor is 9.0. That makes the band 0.38 eV wide at half its height in the cold, and 0.43 eV at 300 K. The two states' parabolas cross 1.1 eV up, which is the classical barrier to capture without light. Any error in HSE06's gap passes into these energies. Stiff modes rule the phonons' mean energy, so the Huang–Rhys factor is a lower bound. The electron is taken from its band's edge, though by this method it first traps itself in this crystal, by 0.39 eV, which would lower the zero-phonon line by as much. In our tests in GaN, this method's emission peaks were 0.15 to 0.9 eV too low.", "At a charge of +3 the last hole lies on the host, is repelled by the defect, and is bound by less than the valence-band top moves from r²SCAN to HSE06, so that charge isn't counted. By this method a hole also traps itself in the perfect crystal, by 0.31 eV, so no more than the rest of its depth binds it to the defect. Whether a charge more positive than +2 is stable isn't known, since that turns on an energy that this method can't give.", "N₂ is taken as no richer than at 1000 K and 1 bar, and all else is at 0 K. With the Fermi level less than 0.47 eV below the conduction-band bottom its energy is below zero, so it would form until it had pushed the Fermi level back.", "Each charge's spin was chosen at a k-point that splits degenerate levels, and in PBEsol unless another came close there or a triplet was run as above, so a higher one may be the true one. Only the nearest neighbours are listed, so longer bonds may be left out. HSE06 often makes so wide a gap too narrow, by a few tenths of an eV or, in the widest, by over 2 eV, so levels may lie further from one edge or both than is given, and one just inside the true gap may be missed. The edges' error also passes into the formation energies of charged states, and of those with a shallow or localised carrier.", "With two or more holes, this defect may have a lower structure than the search found, since the atoms around it can then bond or move in more ways than were tried. So the values that this is likeliest to change aren't given, and the others are for the structures that were found."]}, "run_times": {"this_property": ["Our DFT code, r²SCAN single point (36 atoms, 20 k-points): 26 s on 4 vCPUs (Intel Xeon Platinum 8259CL).", "Our DFT code, HSE06 single point with band energies (36 atoms, 24 k-points, bands at 1 k-point): 2.7 min on 32 vCPUs (Intel Xeon).", "Our DFT code, r²SCAN single point with band energies (36 atoms, 48 k-points, bands at 4 k-points): 22 s on 4 vCPUs (AMD EPYC 9R45).", "Our DFT code, r²SCAN DFPT Γ-point phonons, permittivity and Born charges with their ground state (36 atoms, 28 k-points, further k-points of its own for the field's response): 89 s on 16 vCPUs (AMD EPYC).", "pydefect, finite-size charge corrections, 30 runs: 2 to 6 s each on 4 vCPUs, summing to 88 s.", "Our DFT code, r²SCAN relaxation of a supercell's atoms, to compare its spins, 2 runs (108 atoms, 1 k-point): 1.7 min (2 steps) and 6.6 min (spin-polarised, 5 steps) on 4 vCPUs (Intel Xeon).", "Our DFT code, r²SCAN single point, 7 runs (108 atoms, 1 k-point): from 1.7 min to 4.7 min (spin-polarised, charged cell) on 4 vCPUs (Intel Xeon), summing to 22 min.", "Our DFT code, r²SCAN single point with band energies (36 atoms, 48 k-points, bands at 13 k-points): 1.7 min on 4 vCPUs (Intel Xeon).", "Its runs, timed or not, include those on the perfect crystal, and any on an element, but not those behind its hull of competing phases."]}}